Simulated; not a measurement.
{"formula": "Ti3VSb2(PO4)6", "space_group": "R3", "property": "electric field gradients and quadrupole couplings", "method": {"name": "r²SCAN+U (U = 1.4 eV on Ti and 1 eV on V)", "program": "dft", "known_error": "In our tests on 74 crystals, none a known magnet or with a U, 83 quadrupole couplings lay typically 10% from the measured ones, but small ones can be far off, and in four salts with nearly degenerate d orbitals Fe's Mössbauer splittings were mostly 1.6 to 3 times too large."}, "notes": ["The gradients are for atoms at rest. Vzz is the tensor's principal value of largest size. A coupling is the size of eQVzz/h, for the isotope's tabulated quadrupole moment Q (Stone, IAEA, INDC(NDS)-0833, 2021). A site's number counts its element's sites in the structure's order.", "Spin–orbit coupling is left out, which can move the gradients at and beside Sb. In our tests it moved some heavy elements' by next to nothing, and Bi's in Bi₂Se₃ by over half.", "The gradients are those of the magnetic state, whose order, uneven filling of the orbitals or slight distortion can give a site a gradient or an asymmetry that the structure's symmetry forbids. Where it makes a site's atoms differ, the largest is given. An NQR line leaves out the hyperfine field of that order, which would split it.", "The remaining notes are on the crystal's structure and ground state.", "In our tests on oxides, the gap in r²SCAN with a U missed measured ones by 0.5 eV on average, and was about as often too wide as too narrow.", "r²SCAN+U can choose the wrong magnetic order, or give one to a crystal that really has none."], "caution": "Some of these results are doubtful; see the notes after them.", "values": {"sites": {"Ti1": {"Vzz_1e21_V_per_m2": -8.17, "asymmetry": 0.11, "isotope": "49Ti", "quadrupole_coupling_size_MHz": 48.8, "highest_NQR_line_MHz": 10.4}, "Ti2": {"Vzz_1e21_V_per_m2": -0.082, "asymmetry": 0.94, "isotope": "49Ti", "quadrupole_coupling_size_MHz": 0.491, "highest_NQR_line_MHz": 0.095}, "Ti3": {"Vzz_1e21_V_per_m2": -6.5, "asymmetry": 0.02, "isotope": "49Ti", "quadrupole_coupling_size_MHz": 38.8, "highest_NQR_line_MHz": 8.32}, "V": {"Vzz_1e21_V_per_m2": -0.077, "asymmetry": 0.09, "isotope": "51V", "quadrupole_coupling_size_MHz": 0.097, "highest_NQR_line_MHz": 0.021}, "Sb1": {"Vzz_1e21_V_per_m2": -29.0, "asymmetry": 0.0, "Vzz_axis": "along c", "isotope": "121Sb", "quadrupole_coupling_size_MHz": 381, "highest_NQR_line_MHz": 114}, "Sb2": {"Vzz_1e21_V_per_m2": -13.4, "asymmetry": 0.0, "Vzz_axis": "along c", "isotope": "121Sb", "quadrupole_coupling_size_MHz": 176, "highest_NQR_line_MHz": 52.9}, "P1": {"Vzz_1e21_V_per_m2": 4.01, "asymmetry": 0.67}, "P2": {"Vzz_1e21_V_per_m2": -3.42, "asymmetry": 0.87}, "O1": {"Vzz_1e21_V_per_m2": 8.88, "asymmetry": 0.11, "isotope": "17O", "quadrupole_coupling_size_MHz": 5.5, "highest_NQR_line_MHz": 1.64}, "O2": {"Vzz_1e21_V_per_m2": 8.98, "asymmetry": 0.16, "isotope": "17O", "quadrupole_coupling_size_MHz": 5.56, "highest_NQR_line_MHz": 1.66}, "O3": {"Vzz_1e21_V_per_m2": 9.9, "asymmetry": 0.12, "isotope": "17O", "quadrupole_coupling_size_MHz": 6.13, "highest_NQR_line_MHz": 1.83}, "O4": {"Vzz_1e21_V_per_m2": 8.48, "asymmetry": 0.49, "isotope": "17O", "quadrupole_coupling_size_MHz": 5.25, "highest_NQR_line_MHz": 1.51}, "O5": {"Vzz_1e21_V_per_m2": 8.87, "asymmetry": 0.13, "isotope": "17O", "quadrupole_coupling_size_MHz": 5.49, "highest_NQR_line_MHz": 1.64}, "O6": {"Vzz_1e21_V_per_m2": 9.29, "asymmetry": 0.26, "isotope": "17O", "quadrupole_coupling_size_MHz": 5.75, "highest_NQR_line_MHz": 1.7}, "O7": {"Vzz_1e21_V_per_m2": 10.8, "asymmetry": 0.76, "isotope": "17O", "quadrupole_coupling_size_MHz": 6.69, "highest_NQR_line_MHz": 1.84}, "O8": {"Vzz_1e21_V_per_m2": 9.82, "asymmetry": 0.81, "isotope": "17O", "quadrupole_coupling_size_MHz": 6.08, "highest_NQR_line_MHz": 1.66}}}, "structure": {"cell": {"a": 8.669, "c": 22.238}, "sites": [["Ti", "3a", 0, 0, 0], ["Ti", "3a", 0, 0, 0.2015], ["Ti", "3a", 0, 0, 0.5045], ["V", "3a", 0, 0, 0.7039], ["Sb", "3a", 0, 0, 0.3686], ["Sb", "3a", 0, 0, 0.8612], ["P", "9b", 0.0015, 0.7122, 0.0976], ["P", "9b", 0.0373, 0.3683, 0.2639], ["O", "9b", 0.019, 0.2097, 0.5404], ["O", "9b", 0.0208, 0.8088, 0.0387], ["O", "9b", 0.019, 0.8241, 0.1526], ["O", "9b", 0.0305, 0.8321, 0.7684], ["O", "9b", 0.1366, 0.442, 0.3215], ["O", "9b", 0.1589, 0.4864, 0.9219], ["O", "9b", 0.1703, 0.6839, 0.0987], ["O", "9b", 0.1756, 0.4837, 0.5983]], "relaxed_in": "r²SCAN+U (U = 1.4 eV on Ti and 1 eV on V)", "starting_structure": "a calculated one from the Alexandria database"}, "ground_state": {"method": "r²SCAN+U", "program": "dft", "energy_above_hull_meV_per_atom": 83, "magnetic_order": "ferrimagnetic", "kind_of_order_is_decided_in_this_method": false}, "notes_on_the_results": {"notes": ["By Löwdin's projections, Sb1's p orbital along the axis of Vzz holds 0.67 electrons, and the two across it 0.44 each on average; Sb2's p orbital along the axis of Vzz holds 0.57 electrons, and the two across it 0.47 each on average. These counts move charge from anions to cations, so they compare only between sites with like neighbours, and to about 0.03 electron. In our tests such counts followed large changes of a gradient, but not always those of about 10%.", "Where the asymmetry is near 1, Vzz's sign and axis say little.", "The remaining notes are on the crystal's structure and ground state.", "The magnetic order is undecided, since the lowest states are too close to rank with confidence.", "The electrons with a U may settle in several states, and this is the lowest that a search found in this cell."]}, "run_times": {"this_property": ["r²SCAN+U single point with electric field gradients (36 atoms, 90 k-points, spin-polarised): 2.8 min on 16 vCPUs (Intel Xeon).", "r²SCAN+U single point (36 atoms, 90 k-points, spin-polarised): 5.6 min on 16 vCPUs (Intel Xeon).", "Together these used 2.2 vCPU-hours."]}}